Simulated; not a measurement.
{"formula": "Cu2HgI3Br", "space_group": "Cm", "property": "electric field gradients and quadrupole couplings", "method": {"name": "r²SCAN+rVV10", "program": "dft", "known_error": "These runs use's own PAW data, which differ from the ground state's."}, "notes": ["The gradients are for atoms at rest. Vzz is the tensor's principal value of largest size. A coupling is the size of eQVzz/h, for the isotope's tabulated quadrupole moment Q (Stone, IAEA, INDC(NDS)-0833, 2021). A site's number counts its element's sites in the structure's order.", "Spin–orbit coupling is left out, which can move the gradients at and beside Hg and I. In our tests it moved some heavy elements' by next to nothing, and Bi's in Bi₂Se₃ by over half.", "We haven't compared a gradient at Hg with measurement, so the known error doesn't cover it.", "The remaining notes are on the crystal's structure and ground state.", "r²SCAN binds monovalent Cu in halides too weakly against divalent Cu and the metal, by 0.3 to 0.5 eV for each Cu atom in our tests against measurement. So it makes the real CuCl, CuBr and CuI unstable, and halides with less Cu too stable.", "r²SCAN+rVV10 puts Cu's and Ag's filled d levels too high, so such a compound's gap is typically 1 to 2 eV too narrow, and can close."], "caution": "Some of these results are doubtful; see the notes after them.", "values": {"sites": {"Cu": {"Vzz_1e21_V_per_m2": 0.42, "asymmetry": 1.0, "isotope": "63Cu", "quadrupole_coupling_size_MHz": 2.21, "highest_NQR_line_MHz": 1.28}, "Hg": {"Vzz_1e21_V_per_m2": 7.19, "asymmetry": 0.12, "Vzz_axis": "towards a neighbouring Br", "isotope": "201Hg", "quadrupole_coupling_size_MHz": 67.2, "highest_NQR_line_MHz": 33.7}, "I1": {"Vzz_1e21_V_per_m2": -31.8, "asymmetry": 0.91, "isotope": "127I", "quadrupole_coupling_size_MHz": 530, "highest_NQR_line_MHz": 142}, "I2": {"Vzz_1e21_V_per_m2": 32.6, "asymmetry": 0.85, "isotope": "127I", "quadrupole_coupling_size_MHz": 543, "highest_NQR_line_MHz": 147}, "Br": {"Vzz_1e21_V_per_m2": -19.2, "asymmetry": 0.49, "isotope": "79Br", "quadrupole_coupling_size_MHz": 143, "highest_NQR_line_MHz": 74.5}}}, "structure": {"cell": {"a": 8.392, "b": 8.389, "c": 7.351, "beta": 123.77}, "sites": [["Cu", "4b", 0, 0.2446, 0], ["Hg", "2a", 0.0033, 0, 0.5073], ["I", "2a", 0.4071, 0, 0.7636], ["I", "4b", 0.3701, 0.2252, 0.2452], ["Br", "2a", 0.8757, 0, 0.7789]], "relaxed_in": "r²SCAN+rVV10", "starting_structure": "a calculated one from the Open Quantum Materials Database"}, "ground_state": {"method": "r²SCAN+rVV10", "program": "dft", "energy_above_hull_meV_per_atom": 19, "magnetic_order": "none"}, "notes_on_the_results": {"notes": ["Where the asymmetry is near 1, Vzz's sign and axis say little."]}, "run_times": {"this_property": ["r²SCAN+rVV10 single point with electric field gradients (7 atoms, 180 k-points): 32 s on 4 vCPUs (Intel Xeon)."]}}